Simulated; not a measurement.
{"capacitor": "A film of polar (Pca2₁) Hf₀.₅Zr₀.₅O₂ (001), 8 cation planes thick, at the polar bulk's lattice, between Mo(110) electrodes, with Pt in place of the metal of the electrode's first plane at the top face", "model": "It's a periodic stack at 0 K, which starts as one domain with abrupt, coherent interfaces, though the search may move their outermost anions. One slab of the electrode joins the film's top to the next image's bottom, which shorts the capacitor. The cell's area is 79.2 Å², each plane has 6 of the film's cations, and the electrodes are strained onto it. The alloy is one ordered arrangement, with the same composition in every layer, so its gap can differ from a random alloy's. Unless a change is named, the film starts stoichiometric, with each face ending in half of a plane of O, one for each outermost cation. Polarisation is counted from the cubic fluorite's, with every O kept between its two planes of cations.", "method": "Plane-wave PAW DFT in VASP 6.6.1 at 520 eV, with 2 irreducible k-points, Gaussian smearing of 0.15 eV and no spin. For each face the learned potential PET-MAD proposed structures, from a basin-hopping search of the registry and the outermost atoms' places, at one orientation of the electrode. Where it found several low ones, they were ranked by three DFT steps each, in a film of 6 cation planes whose middle was held as in the bulk. The whole stack's atoms and its third cell vector were then relaxed in r²SCAN+rVV10, with PET-MAD proposing the steps. Every other method is a single point on that structure. A barrier is the distance from the Fermi level to the film's band edge, extrapolated to its outermost cations along the straight line of the electrostatic potential at its middle's atoms, whose slope is the field. In a polar (001) fluorite that line is fitted with a tail from each face, which falls to 31% a plane, so its field is the one that the middle would have without the faces' distortions. r²SCAN+rVV10's edges are those of a crystal that repeats the film's middle, on a Γ-centred mesh and without spin–orbit coupling. Each other method's edges are those, moved by its difference from r²SCAN+rVV10 in the bulk. r²SCAN+rVV10, PBEsol, LDA and RPBE, whose gaps are too small, are each self-consistent in the whole stack, as is TASK, whose gap is wider. The values with HSE06's edges keep r²SCAN+rVV10's potential and Fermi level in the stack. The polarisation is the Berry phase of the crystal that repeats the middle, and the displacement field adds the electrons' response to the film's field, by PBEsol's optical permittivity. A layer's offset is null where it lacks a fifth or more of the bulk's anions. A contact is a pair within 1.2 times the sum of its covalent radii, and isn't a bond where anions lie between two metals.", "known_errors": "These ideal interfaces miss our marks against measured ones, which are rough, oxidised and full of defects. Our 52 barriers with HSE06's edges are a mean of 0.6 eV (28%) off, counting three that we couldn't calculate as wholly wrong, and their changes between electrodes 0.47 eV (94%), with 71% of signs right. In GaN the Fermi level always came out too near the valence band, by up to 1.2 eV. In our own tests, HSE06 in the whole stack differed from its edges alone by a mean of 0.15 eV, and by up to 0.7 (25%). An electrode twice as thick moved two stacks' barriers by up to 0.07 eV (3%), and Quantum ESPRESSO matched VASP's PBEsol barriers to a mean of 0.01 eV (under 1%). The barriers' changes on switching also miss our mark. Eight are a mean of 0.7 eV (130%) from measured ones, which is worse than guessing no change. SrRuO₃'s screening length on BaTiO₃ is 2.1 and 3.4 times two measured ones. An electrode twice as thick moved two stacks' changes by 0.05 eV (14 and 10%). The four built-in voltages that we checked against measurements were a mean of 1.3 V (about 190%) off, and two had the wrong sign. These energies have no measured values to be checked against. Faces of nearly the same energy can have very different barriers, and the search can miss a lower one. Between HfO₂, Hf₀.₅Zr₀.₅O₂ and ZrO₂ on one electrode, beyond the usual shift between those films, 30% of the barriers differed by over 0.25 eV (14% of their mean), and the worst by 2.5 eV, which can reverse the change on switching. So such a difference may come from the face that was found, and not from the film or electrode.", "numerical_checks": {"polarised_upwards": "The relaxation took 6 DFT points, and left a largest force of 0.022 eV/Å. With the faces' tails fitted, r²SCAN+rVV10's voltage across the film, as the top's barrier less the bottom's, is 1.37 V, where a plain line gives 0.91. A single point with spin ended with no moment over 0.05 µB. A finer k-mesh moves PBEsol's barriers by up to 0.011 eV (0.3% of its gap), and the voltage across the film from 1.296 to 1.315 V (by 1%).", "polarised_downwards": "The relaxation took 8 DFT points, and left a largest force of 0.014 eV/Å. With the faces' tails fitted, r²SCAN+rVV10's voltage across the film, as the top's barrier less the bottom's, is 0.72 V, where a plain line gives 0.89. A single point with spin ended with no moment over 0.05 µB. A finer k-mesh moves PBEsol's barriers by up to 0.014 eV (0.4% of its gap), and the voltage across the film from 0.683 to 0.666 V (by 3%)."}, "the_film's_bulk": {"lattice": "stress-free", "atoms_in_its_cell": 12, "that_cell's_r²SCAN+rVV10_edges_A": [5.245, 5.035, 5.057], "angles_deg": [90.0, 90.0, 90.0], "gaps_eV": {"r²SCAN+rVV10": 4.59, "PBEsol": 4.03, "LDA": 3.97, "RPBE": 4.14, "TASK": 5.33, "HSE06": 5.75}, "the_polar_phase's_r²SCAN+rVV10_polarisation_across_the_film_uC_per_cm2": 54.7, "its_PBEsol_optical_permittivity": 5.22}, "the_electrodes": {"crystal": "bcc Mo", "face": "Mo(110)", "r²SCAN+rVV10_bulk_a_b_c_A": [3.14, 3.14, 3.14], "principal_strains_to_fit_the_film_percent": [2.6, 0.7], "atomic_planes": 5, "atoms_in_its_first_plane": {"Mo": 11}}, "on_switching": {"about": "Each polarity has its own lowest interfaces, so these include any change in their bonding or registry, which a real electrode may not follow. The effective screening length is ε₀ times the barrier's change over the displacement field's, and is negative where that bonding outweighs the imperfect screening.", "the_bottom_electrode": {"electron_barrier_with_the_polarisation_pointing_away_less_towards_it_eV": {"r²SCAN+rVV10": 0.35, "PBEsol": 0.32, "LDA": 0.31, "RPBE": 0.32, "TASK": 0.4, "the_methods_agree_in_sign": "yes", "PBEsol_on_a_finer_k-mesh": 0.3}, "r²SCAN+rVV10_effective_screening_length_A": 0.027}, "the_top_electrode": {"electron_barrier_with_the_polarisation_pointing_away_less_towards_it_eV": {"r²SCAN+rVV10": -1.01, "PBEsol": -0.93, "LDA": -0.92, "RPBE": -0.96, "TASK": -1.08, "the_methods_agree_in_sign": "yes", "PBEsol_on_a_finer_k-mesh": -0.95}, "r²SCAN+rVV10_effective_screening_length_A": -0.077}, "built-in_voltage_as_the_top's_electron_barrier_less_the_bottom's_interpolated_to_no_displacement_field_V": {"r²SCAN+rVV10": 0.98, "PBEsol": 0.92, "LDA": 0.93, "RPBE": 0.92, "TASK": 1.06, "the_methods_agree_in_sign": "yes"}, "mean_of_the_two_electron_barriers_upwards_less_downwards_eV": {"r²SCAN+rVV10": 0.68, "PBEsol": 0.63, "LDA": 0.62, "RPBE": 0.64, "TASK": 0.74, "the_methods_agree_in_sign": "yes"}, "energy_polarised_upwards_less_downwards_J_per_m2": {"r²SCAN+rVV10": -1.31, "PBEsol": -1.19, "LDA": -1.29, "RPBE": -0.86, "the_methods_agree_in_sign": "yes", "PBEsol_on_a_finer_k-mesh": -1.18}, "r²SCAN+rVV10_voltage_on_the_top_electrode_that_would_make_both_equally_stable_to_first_order_V": 1.13}, "what_the_change_does": {"about": "These are against the same capacitor with no change. The changed face was searched afresh, so they include any change in its reconstruction or registry, which can outweigh a small change's own effect.", "without_the_change": "It stays polar, with 98% of the bulk's polarisation across its middle.", "polarised_upwards": {"outcome": "It stays polar, with 123% of the bulk's polarisation across its middle.", "shift_of_the_top's_electron_barrier_eV": {"r²SCAN+rVV10": 1.73, "PBEsol": 1.61, "LDA": 1.6, "RPBE": 1.62, "TASK": 1.87, "the_methods_agree_in_sign": "yes"}}, "polarised_downwards": {"outcome": "It stays polar, with 86% of the bulk's polarisation across its middle.", "shift_of_the_top's_electron_barrier_eV": {"r²SCAN+rVV10": 0.64, "PBEsol": 0.61, "LDA": 0.61, "RPBE": 0.59, "TASK": 0.7, "the_methods_agree_in_sign": "yes"}}}, "polarised_upwards": {"outcome": "It stays polar, with 123% of the bulk's polarisation across its middle.", "between_the_outermost_cation_planes_A": 17.41, "barriers_at_the_bottom_and_top_eV": {"HSE06's edges on r²SCAN+rVV10's line-up": {"for_electrons": [2.27, 3.64], "for_holes": [3.55, 2.18]}, "r²SCAN+rVV10": {"for_electrons": [1.85, 3.22], "for_holes": [2.81, 1.44]}, "PBEsol": {"for_electrons": [1.57, 2.87], "for_holes": [2.52, 1.23]}, "LDA": {"for_electrons": [1.5, 2.8], "for_holes": [2.54, 1.24]}, "RPBE": {"for_electrons": [1.63, 2.94], "for_holes": [2.58, 1.26]}, "TASK": {"for_electrons": [2.19, 3.67], "for_holes": [3.2, 1.72]}, "PBEsol_on_a_finer_k-mesh": {"for_electrons": [1.56, 2.88], "for_holes": [2.53, 1.22]}}, "upward_field_in_the_film_MV_per_cm": {"r²SCAN+rVV10": 7.9, "PBEsol": 7.4, "LDA": 7.5, "RPBE": 7.5, "TASK": 8.5}, "r²SCAN+rVV10_in_the_middle": {"upward_polarisation_of_its_structure_at_no_field_uC_per_cm2": 67.1, "upward_displacement_field_uC_per_cm2": 70.7, "strain_across_the_film_percent": -0.7}, "r²SCAN+rVV10_cation_planes_from_the_bottom": {"height_A": [0.0, 2.5, 5.03, 7.55, 10.07, 12.57, 15.03, 17.41], "cations'_offset_above_their_layer's_anions_A": [null, 0.33, 0.35, 0.35, 0.36, 0.37, 0.38, null], "that_offset_in_the_bulk_A": [0.29, 0.29, 0.29, 0.29, 0.29, 0.29, 0.29, 0.29], "states_at_the_Fermi_level_per_eV_and_cation": [0.073, 0.0033, 0.00017, 1.4e-05, 4.4e-05, 0.00056, 0.0044, 0.098], "nearest_phase_of_each_pair_of_neighbouring_layers": ["polar upwards", "polar upwards", "polar upwards", "polar upwards", "polar upwards", "polar upwards", "polar upwards, but distorted"], "cations'_mean_Bader_charge_e": [2.47, 2.67, 2.67, 2.67, 2.67, 2.67, 2.67, 2.5]}, "r²SCAN+rVV10_interfaces": {"bottom": {"outermost_cations_to_the_electrode's_first_plane_A": 2.83, "that_plane's_buckling_A": 0.25, "outermost_non-metals'_heights_beyond_those_cations_A": {"O": [1.21, 1.24, 1.27, 1.39, 1.41, 1.51]}, "contacts_from_the_film_to_the_electrode": [{"pair": "O–Mo", "per_nm2": 18.9, "shortest_and_mean_A": [2.05, 2.18]}, {"pair": "Hf–Mo", "per_nm2": 11.4, "shortest_and_mean_A": [2.97, 3.39]}, {"pair": "Zr–Mo", "per_nm2": 12.6, "shortest_and_mean_A": [2.98, 3.4]}], "Bader_charge_of_the_electrode's_nearer_half_e_per_nm2": 3.51, "outermost_non-metals'_mean_Bader_charges_e": {"O": -1.24}, "search": "PET-MAD relaxed 192 structures, and DFT tried 4. In J/m² over the chosen one they had 0.00, 0.04, 0.14, 0.15 in r²SCAN+rVV10, roughly, and 0.00, 0.05, 0.10, 0.11 on PET-MAD."}, "top": {"outermost_cations_to_the_electrode's_first_plane_A": 2.57, "that_plane's_buckling_A": 0.1, "outermost_non-metals'_heights_beyond_those_cations_A": {"O": [-0.31, -0.29, 0.28, 0.29, 0.35, 0.37]}, "contacts_from_the_film_to_the_electrode": [{"pair": "O–Pt", "per_nm2": 5.0, "shortest_and_mean_A": [2.21, 2.27]}, {"pair": "Hf–Pt", "per_nm2": 12.6, "shortest_and_mean_A": [2.72, 3.23]}, {"pair": "Zr–Pt", "per_nm2": 11.4, "shortest_and_mean_A": [2.78, 3.09]}], "the_film_is_reconstructed_here": "Its atoms under the outermost cations lie up to 0.9 Å from the bulk's sites.", "Bader_charge_of_the_electrode's_nearer_half_e_per_nm2": -2.75, "outermost_non-metals'_mean_Bader_charges_e": {"O": -1.25}, "search": "PET-MAD relaxed 192 structures, and DFT tried 4. In J/m² over the chosen one they had 0.01, 0.00, 0.20, 0.04 in r²SCAN+rVV10, roughly, and -0.00, 0.00, 0.15, 0.17 on PET-MAD."}}, "r²SCAN+rVV10_structure": {"formula": "O96Hf24Zr24Pt11Mo44", "cell_A": [[5.245, 0.0, 0.0], [0.005, 15.105, 0.0], [-1.232, -3.332, 31.438]], "only_these_atoms_are_printed": "those from 0.7 Å inside the outermost cations' planes to 3.7 Å outside", "atoms_x_y_z_A": "Mo 3.44 13.13 -2.98; Mo 0.70 14.67 -2.96; Mo 2.13 6.32 -2.93; Mo 4.95 5.01 -2.88; Mo 3.91 10.59 -2.88; Mo 2.48 3.50 -2.78; Mo 0.99 11.85 -2.78; Mo 1.56 9.31 -2.77; Mo 3.02 0.78 -2.75; Mo 5.24 2.10 -2.72; Mo 4.38 7.65 -2.72; O 1.36 4.95 -1.51; O 3.41 9.14 -1.41; O 4.18 3.68 -1.39; O 0.74 13.45 -1.27; O 3.34 14.27 -1.24; O 0.67 8.31 -1.21; Hf 5.08 14.95 -0.05; Zr 2.46 7.62 -0.03; Hf 5.09 9.96 -0.02; Zr 2.44 12.68 -0.02; Zr 2.58 2.51 0.03; Hf 5.14 4.96 0.08; O 0.79 1.57 0.55; O 3.41 5.93 0.62; O 3.41 10.99 0.63; O 4.68 0.66 17.10; O 2.12 1.73 17.12; Hf 0.25 2.44 17.31; Hf 0.24 7.49 17.42; Zr 2.86 5.00 17.42; Hf 0.16 12.63 17.44; Zr 2.79 10.10 17.44; Zr 2.83 15.03 17.45; O 2.18 6.88 17.69; O 4.80 5.64 17.70; O 2.05 11.95 17.77; O 4.66 10.81 17.79; Pt 1.13 14.94 19.92; Pt 4.01 13.63 19.95; Pt 0.03 5.34 19.95; Pt 2.42 6.71 19.96; Pt 2.96 3.90 19.96; Pt 1.65 12.16 19.97; Pt 4.44 10.83 19.99; Pt 0.56 2.61 20.00; Pt 2.00 9.41 20.01; Pt 4.82 8.13 20.02; Pt 3.46 1.23 20.02"}}, "polarised_downwards": {"outcome": "It stays polar, with 86% of the bulk's polarisation across its middle.", "between_the_outermost_cation_planes_A": 17.68, "barriers_at_the_bottom_and_top_eV": {"HSE06's edges on r²SCAN+rVV10's line-up": {"for_electrons": [1.92, 2.64], "for_holes": [3.81, 3.09]}, "r²SCAN+rVV10": {"for_electrons": [1.49, 2.22], "for_holes": [3.08, 2.35]}, "PBEsol": {"for_electrons": [1.25, 1.93], "for_holes": [2.75, 2.07]}, "LDA": {"for_electrons": [1.19, 1.88], "for_holes": [2.76, 2.07]}, "RPBE": {"for_electrons": [1.31, 1.98], "for_holes": [2.81, 2.13]}, "TASK": {"for_electrons": [1.8, 2.59], "for_holes": [3.5, 2.71]}, "PBEsol_on_a_finer_k-mesh": {"for_electrons": [1.26, 1.93], "for_holes": [2.74, 2.07]}}, "upward_field_in_the_film_MV_per_cm": {"r²SCAN+rVV10": 4.1, "PBEsol": 3.9, "LDA": 3.9, "RPBE": 3.8, "TASK": 4.5}, "r²SCAN+rVV10_in_the_middle": {"upward_polarisation_of_its_structure_at_no_field_uC_per_cm2": -47.2, "upward_displacement_field_uC_per_cm2": -45.3, "strain_across_the_film_percent": 0.2}, "r²SCAN+rVV10_cation_planes_from_the_bottom": {"height_A": [0.0, 2.5, 5.02, 7.55, 10.09, 12.62, 15.17, 17.68], "cations'_offset_above_their_layer's_anions_A": [null, -0.25, -0.26, -0.26, -0.26, -0.26, -0.24, null], "that_offset_in_the_bulk_A": [-0.29, -0.29, -0.29, -0.29, -0.29, -0.29, -0.29, -0.29], "states_at_the_Fermi_level_per_eV_and_cation": [0.16, 0.0075, 0.00055, 4.2e-05, 2.1e-05, 0.0002, 0.0027, 0.04], "cations'_mean_Bader_charge_e": [2.29, 2.66, 2.67, 2.67, 2.67, 2.67, 2.67, 2.6]}, "r²SCAN+rVV10_interfaces": {"bottom": {"outermost_cations_to_the_electrode's_first_plane_A": 2.6, "that_plane's_buckling_A": 0.29, "outermost_non-metals'_heights_beyond_those_cations_A": {"O": [0.32, 0.39, 0.52, 0.88, 0.88, 1.1]}, "contacts_from_the_film_to_the_electrode": [{"pair": "O–Mo", "per_nm2": 11.4, "shortest_and_mean_A": [2.1, 2.17]}, {"pair": "Hf–Mo", "per_nm2": 13.9, "shortest_and_mean_A": [2.8, 3.3]}, {"pair": "Zr–Mo", "per_nm2": 13.9, "shortest_and_mean_A": [2.81, 3.2]}], "the_film_is_reconstructed_here": "Its atoms under the outermost cations lie up to 1.0 Å from the bulk's sites.", "Bader_charge_of_the_electrode's_nearer_half_e_per_nm2": 0.7, "outermost_non-metals'_mean_Bader_charges_e": {"O": -1.26}, "search": "PET-MAD relaxed 192 structures, and DFT tried 4. In J/m² over the chosen one they had 0.17, 0.00, 0.04, 0.03 in r²SCAN+rVV10, roughly, and -0.03, 0.00, 0.01, 0.01 on PET-MAD."}, "top": {"outermost_cations_to_the_electrode's_first_plane_A": 3.15, "that_plane's_buckling_A": 0.08, "outermost_non-metals'_heights_beyond_those_cations_A": {"O": [1.1, 1.12, 1.13, 1.13, 1.13, 1.17]}, "contacts_from_the_film_to_the_electrode": [{"pair": "O–Pt", "per_nm2": 7.6, "shortest_and_mean_A": [2.06, 2.11]}, {"pair": "Zr–Pt", "per_nm2": 7.6, "shortest_and_mean_A": [3.22, 3.48]}, {"pair": "Hf–Pt", "per_nm2": 8.8, "shortest_and_mean_A": [3.28, 3.54]}], "Bader_charge_of_the_electrode's_nearer_half_e_per_nm2": 0.95, "outermost_non-metals'_mean_Bader_charges_e": {"O": -1.18}, "search": "PET-MAD relaxed 192 structures, and DFT tried 4. In J/m² over the chosen one they had 0.01, 0.00, 0.09, 0.09 in r²SCAN+rVV10, roughly, and -0.01, 0.00, 0.04, 0.05 on PET-MAD."}}, "r²SCAN+rVV10_structure": {"formula": "O96Hf24Zr24Mo44Pt11", "cell_A": [[5.245, 0.0, 0.0], [0.005, 15.105, 0.0], [1.49, 3.652, 32.014]], "only_these_atoms_are_printed": "those from 0.7 Å inside the outermost cations' planes to 3.7 Å outside", "atoms_x_y_z_A": "Mo 2.79 0.70 -2.74; Mo 5.21 2.07 -2.72; Mo 1.22 8.92 -2.63; Mo 0.88 11.67 -2.62; Mo 1.55 6.21 -2.61; Mo 3.80 10.31 -2.60; Mo 2.19 3.43 -2.60; Mo 3.92 7.54 -2.59; Mo 4.54 4.91 -2.52; Mo 0.52 14.42 -2.49; Mo 3.20 12.94 -2.44; O 4.02 1.20 -1.10; O 3.78 8.90 -0.88; O 3.61 3.79 -0.88; O 1.14 9.03 -0.52; O 0.63 14.42 -0.39; O 3.22 13.30 -0.32; Zr 2.47 10.41 -0.12; Zr 2.44 5.27 -0.10; Hf 5.16 7.55 -0.09; Hf 5.12 12.59 -0.02; Zr 2.51 0.07 0.07; Hf 4.99 2.62 0.25; O 1.85 4.15 17.03; O 1.83 9.21 17.04; O 4.48 13.58 17.08; Hf 0.06 10.31 17.61; Zr 2.74 7.45 17.65; Hf 0.11 5.33 17.65; Zr 2.83 2.41 17.71; Hf 0.20 0.23 17.72; Zr 2.70 12.42 17.72; O 3.74 10.85 18.78; O 1.13 11.64 18.80; O 4.46 1.64 18.80; O 1.83 1.01 18.80; O 1.52 6.32 18.81; O 4.16 6.49 18.85; Pt 3.98 7.54 20.78; Pt 3.55 10.36 20.80; Pt 4.48 4.76 20.81; Pt 1.14 8.94 20.82; Pt 2.38 0.73 20.83; Pt 2.03 3.47 20.83; Pt 4.81 2.03 20.83; Pt 0.71 11.70 20.84; Pt 3.02 13.09 20.85; Pt 0.11 14.39 20.86; Pt 1.56 6.19 20.86"}}, "notes_on_the_results": {"doubts": ["With the film polarised upwards, the top electrode's plane 1, counted from the film, slid over the next by 0.5 Å, out of its crystal's stacking.", "With the film polarised downwards, the top electrode's plane 1, counted from the film, slid over the next by 0.6 Å, out of its crystal's stacking."]}, "run_times": ["r²SCAN+rVV10 relaxation of the film's bulk crystal in VASP (12 atoms): 974 s on 32 vCPUs (AMD EPYC).", "r²SCAN+rVV10, PBEsol, LDA, RPBE, TASK band edges of the film's bulk crystal in VASP (12 atoms): 110 s on 32 vCPUs (AMD EPYC).", "HSE06 band edges of the film's bulk crystal in VASP (12 atoms): 2,856 s on 32 vCPUs (AMD EPYC).", "r²SCAN+rVV10 Berry phases and PBEsol optical permittivity of the film's bulk crystal in VASP (12 atoms): 1,084 s on 32 vCPUs (AMD EPYC).", "r²SCAN+rVV10 relaxation of an electrode's bulk crystal in VASP (2 atoms): 164 s on 16 vCPUs (AMD EPYC).", "search for an interface's structure with the learned potential PET-MAD, 4 runs (127 atoms): 659 to 1,125 s each on 32 vCPUs (AMD EPYC, Intel Xeon).", "first relaxation of a capacitor with the learned potential PET-MAD, 18 runs (163 to 199 atoms): 14 to 37 s each on 8 vCPUs (AMD EPYC, Intel Xeon).", "r²SCAN+rVV10 relaxation of a capacitor in VASP, with steps from PET-MAD, 18 runs (163 to 199 atoms): 1,521 to 7,805 s each on 32 vCPUs (AMD EPYC, Intel Xeon).", "r²SCAN+rVV10 single point of a capacitor in VASP, with Bader charges by critic2, 3 runs (199 atoms): 1,881 to 2,270 s each on 32 vCPUs (AMD EPYC, Intel Xeon).", "PBEsol, LDA, RPBE single points of a capacitor in VASP, 3 runs (199 atoms): 2,089 to 2,531 s each on 32 vCPUs (AMD EPYC).", "PBEsol single point of a capacitor in VASP, 3 runs (199 atoms): 1,332 to 1,883 s each on 32 vCPUs (AMD EPYC, Intel Xeon).", "r²SCAN+rVV10 single point of a capacitor with spin in VASP, 3 runs (199 atoms): 3,294 to 4,545 s each on 32 vCPUs (AMD EPYC, Intel Xeon).", "TASK single point of a capacitor in VASP, 3 runs (199 atoms): 1,544 to 3,344 s each on 32 vCPUs (AMD EPYC, Intel Xeon).", "r²SCAN+rVV10 band edges and Berry phase of a crystal that repeats the film's middle in VASP, 3 runs (12 atoms): 83 to 120 s each on 32 vCPUs (AMD EPYC)."]}